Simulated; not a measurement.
{"formula": "Cr3Co", "space_group": "Pm-3n", "property": "surface energy and work function", "of": {"face": "(1 1 0)", "terminations": ["half a plane of Cr, with Cr at 0.81 Å and Co at 1.62 Å beneath it as cut", "half a plane of Cr, with Cr at 0.81 Å and Co at 1.62 Å beneath it as cut"]}, "method": {"name": "r²SCAN on a slab", "program": "dft", "known_error": "In our r²SCAN tests on four faces of Fe and Ni, work functions were 0.25 to 1.0 eV too low, and Fe's mean surface energy matched measurement; other magnets' are untested."}, "notes": ["The surface stress is rough: in our test on one face of a metal, it went from 0.8 to 1.9 N/m with the mesh and the thickness.", "The moments are sizes, for each element's outermost atoms, however deep those lie. Each is within a sphere whose radius is about 0.4 of its atom's shortest bond, so a change in that bond at the face changes the value by that alone.", "The cut leaves half of one plane on each side, and a face that ends in a whole plane can have very different values.", "The cut breaks 51.5 Cr–Cr (2.27 to 2.80 Å) and 27.5 Cr–Co (2.53 to 2.56 Å) bonds per nm², for the two new faces together.", "The slab's two sides end in the same planes, but their atoms may lie differently, so its energy and stress are their means, and any pair of numbers has one for each.", "The slab is bare and stoichiometric. A learned potential (PET-OMat) chose its cut and starting positions, from which r²SCAN relaxed it, with its middle held. A reconstruction may have been missed, and no other thickness was tried.", "The remaining notes are on the crystal's structure and ground state.", "r²SCAN puts the magnetic metals Cr, Fe and Co too low in energy beside many of their compounds, so one that has been made can seem unstable, most of all where that element is among its competing phases.", "r²SCAN can give a metal moments that are too large, or that the real one lacks, and can choose the wrong order."], "caution": "Some of these results are doubtful; see the notes after them.", "structure": {"cell": {"a": 4.545}, "sites": [["Cr", "6c", 0.25, 0, 0.5], ["Co", "2a", 0, 0, 0]], "relaxed_in": "r²SCAN", "starting_structure": "a calculated one from the Alexandria database", "slab": {"atoms": 64, "thickness_A": 12.9, "surface_cell": {"a": 6.41, "b": 9.09, "gamma": 90.5}}}, "values": {"mean_surface_energy_J_per_m2": 2.65, "work_function_eV": [3.81, 3.8], "mean_tensile_surface_stress_averaged_over_directions_N_per_m": -0.5, "outer_atoms_move_out_from_slab_middle_A": [{"Cr": {"least": -0.14, "greatest": -0.03}}, {"Cr": -0.05}], "moment_within_spheres_of_topmost_atoms_μB": [{"Cr": 3.23, "Co": 1.32}, {"Cr": 3.3, "Co": 1.31}], "their_moment_within_spheres_in_the_crystal_μB": [{"Cr": 1.7, "Co": 1.0}, {"Cr": 1.83, "Co": 1.0}]}, "ground_state": {"method": "r²SCAN", "program": "dft", "energy_above_hull_meV_per_atom": 252, "magnetic_order": "ferrimagnetic", "kind_of_order_is_decided_in_this_method": false}, "notes_on_the_results": {"notes": ["The slab was started in the crystal's magnetic order, and no other was tried, but the spins of some Co atoms near a face turned over.", "Another cut of this face gives 2.74 J/m², as the mean of its two sides.", "Another cut of this face gives 2.67 J/m², as the mean of its two sides.", "The remaining notes are on the crystal's structure and ground state.", "The magnetic order is undecided, since the lowest states are too close to rank with confidence.", "In its magnetic order, a distortion strains the crystal by up to 0.6% and shifts atoms by up to 0.02 Å, which is averaged out in the structure that is given."]}, "run_times": {"this_property": ["The learned potential PET-OMat, first guess at the structure, which DFT may not use (16 atoms): 9 s on 4 vCPUs (AMD EPYC).", "The learned potential PET-OMat, screening and relaxations of candidate slabs, 4 runs (at most 96 atoms): from 50 s (1 face) to 4.5 min (5 faces) on 16 vCPUs (AMD EPYC), summing to 10 min.", "r²SCAN relaxation in a fixed cell, with its SCF unconverged, 2 runs (spin-polarised, cell with vacuum): 54 min (48 atoms, 36 k-points) and 93 min (64 atoms, 24 k-points) on 16 vCPUs (AMD EPYC).", "r²SCAN relaxation in a fixed cell, 2 runs (spin-polarised, cell with vacuum): 3.0 h (48 atoms, 36 k-points, 7 steps) and 3.5 h (64 atoms, 24 k-points, 6 steps) on 32 vCPUs (AMD EPYC).", "r²SCAN relaxation in a fixed cell, 5 runs (spin-polarised, cell with vacuum): from 35 min (32 atoms, 36 k-points, 7 steps) to 4.1 h (64 atoms, 24 k-points, 8 steps) on 16 vCPUs, summing to 12 h.", "r²SCAN single point, 5 runs (spin-polarised, cell with vacuum): from 32 min to 68 min (both of those: 64 atoms, 54 k-points) on 32 vCPUs, summing to 4.3 h.", "r²SCAN single point, 6 runs (spin-polarised): from 8.6 min (16 atoms, 1,053 k-points) to 3.6 h (64 atoms, 45 k-points, cell with vacuum) on 16 vCPUs (AMD EPYC), summing to 7.2 h.", "r²SCAN relaxation in a fixed cell, unfinished (96 atoms, 18 k-points, spin-polarised, cell with vacuum): 5.1 h on 16 vCPUs (AMD EPYC).", "r²SCAN single point, with its SCF unconverged, 2 runs (spin-polarised, cell with vacuum): 60 min (32 atoms, 81 k-points) and 97 min (64 atoms, 45 k-points) on 16 vCPUs (AMD EPYC).", "r²SCAN single point, out of memory (64 atoms, 45 k-points, spin-polarised, cell with vacuum): 9 s on 32 vCPUs (Intel Xeon).", "Together these used 816 vCPU-hours.", "These runs were for 8 cuts of its faces together."]}}